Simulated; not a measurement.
{"formula": "La2Ti3O9", "space_group": "P-1", "property": "band gap under pressure", "method": {"name": "r²SCAN, from cells of slightly less and more volume with the shape and atoms relaxed, at 0 K", "program": "dft", "known_error": "In our tests of r²SCAN on nine mostly stiff crystals without moments, the gap's dE/d ln V was on average 1.0 eV from the measured one and its dE/dP 7 meV per GPa, though a soft crystal's error per GPa can be many times that."}, "notes": ["The remaining notes are on the crystal's structure and ground state.", "In a wide-gap oxide of Ti, V, Nb, Ta, Mo or W, the gap in r²SCAN is typically 0 to 15% below the measured edge of absorption, by our tests."], "caution": "Some of these results are doubtful; see the notes after them.", "structure": {"cell": {"a": 5.839, "b": 7.977, "c": 8.858, "alpha": 108.43, "beta": 107.52, "gamma": 90.92}, "sites": [["La", "2i", 0.1206, 0.1924, 0.2147], ["La", "2i", 0.1937, 0.8171, 0.4193], ["Ti", "2i", 0.2378, 0.5218, 0.0058], ["Ti", "2i", 0.343, 0.4946, 0.6566], ["Ti", "2i", 0.424, 0.078, 0.8505], ["O", "2i", 0.005, 0.6703, 0.0555], ["O", "2i", 0.1191, 0.0055, 0.6908], ["O", "2i", 0.1572, 0.5655, 0.7953], ["O", "2i", 0.1448, 0.3072, 0.4988], ["O", "2i", 0.286, 0.9958, 0.0018], ["O", "2i", 0.3457, 0.5408, 0.2395], ["O", "2i", 0.4222, 0.6771, 0.6017], ["O", "2i", 0.4217, 0.9757, 0.3115], ["O", "2i", 0.4449, 0.3241, 0.9324]], "relaxed_in": "r²SCAN", "starting_structure": "a calculated one from the Materials Project"}, "values": {"gap_slope_with_pressure_meV_per_GPa": null, "gap_slope_with_log_volume_eV": null, "least_direct_gap_slope_with_log_volume_eV": null, "hydrostatic_bulk_modulus_GPa": 127}, "ground_state": {"method": "r²SCAN", "program": "dft", "energy_above_hull_meV_per_atom": 46, "band_gap_eV": 3.07, "magnetic_order": "none"}, "notes_on_the_results": {"notes": ["With 2% less and more volume (steps of 0.02 in ln V), and the shape and atoms relaxed, the pressure changes by +2.66 and −2.43 GPa, which is a bulk modulus of 127 GPa. Each 1% of volume changes a by 0.15%, b by 0.54% and c by 0.34%, and the angles too.", "The r²SCAN gap changes by −28 meV when squeezed and by +39 meV when stretched. Those make no single slope. The squeezed side alone gives a dE/d ln V of 1.40 eV and the stretched side 1.96, and neither counts as a result.", "The least direct gap changes by −33 meV when squeezed and by +47 meV when stretched. Those make no single slope. The squeezed side alone gives a dE/d ln V of 1.64 eV and the stretched side 2.33, and neither counts as a result.", "The remaining notes are on the crystal's structure and ground state.", "Another structure of this formula, one from the Materials Project in space group C2, lies 16 meV per atom below the crystal."]}, "run_times": {"this_property": ["r²SCAN relaxation in a fixed cell, 11 runs (28 atoms, 112 k-points): from 29 s (3 steps) to 74 s (7 steps) on 16 vCPUs (AMD EPYC), summing to 11 min.", "r²SCAN single point with band energies, 3 runs (28 atoms, 36 k-points): from 14 s to 17 s (both of those: bands at 52 k-points) on 16 vCPUs (AMD EPYC), summing to 48 s.", "Together these used 3.1 vCPU-hours."]}}